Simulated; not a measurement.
{"formula": "Y3Cu4Al2", "space_group": "C2/m", "property": "plasma frequency and Fermi velocity", "method": {"name": "r²SCAN", "program": "The DFT code and BoltzTraP2 26.3.1", "known_error": "In our tests on 28 metals, its plasma frequencies missed the measured ones by 13% in the median and were mostly too high, most of all in the magnets Fe and FeSn, at 1.7 and 2.6 times the measured."}, "notes": ["BoltzTraP2 interpolated the bands from 2573 irreducible k-points. The sums over the Fermi surface are at 300 K, without spin–orbit coupling. The plasma frequency is Drude's, unscreened. All electrons are taken to have one mean free path λ, which isn't calculated. Correlations that make electrons heavier are left out."], "values": {"plasma_frequency_eV": 3.76, "rms_fermi_velocity_1e5_m_per_s": 4.02, "resistivity_times_mean_free_path_1e-16_ohm_m2": 15.4, "lowest_plasma_frequency_eV": 2.94, "highest_plasma_frequency_eV": 4.55, "resistivity_times_mean_free_path_along_best_axis_1e-16_ohm_m2": 11.3, "resistivity_times_mean_free_path_along_worst_axis_1e-16_ohm_m2": 23.9}, "structure": {"cell": {"a": 10.638, "b": 4.277, "c": 8.201, "beta": 113.36}, "sites": [["Y", "2a", 0, 0, 0], ["Y", "4i", 0.3637, 0, 0.303], ["Cu", "4i", 0.0848, 0, 0.4189], ["Cu", "4i", 0.2722, 0, 0.9311], ["Al", "4i", 0.3347, 0, 0.6637]], "relaxed_in": "r²SCAN", "starting_structure": "a calculated one from the Alexandria database"}, "ground_state": {"method": "r²SCAN", "program": "dft", "energy_above_hull_meV_per_atom": 38, "magnetic_order": "none"}, "notes_on_the_results": {"notes": ["The plasma frequency is 4.55 eV along b, 3.63 at 5° from the normal to the bc plane and 2.94 at 5° from c, with a root mean square of 3.76. On their own k-mesh, these sums have 0.64 states per eV and atom at the Fermi level.", "The resistivity times λ is 11.3 × 10⁻¹⁶ Ω m² along b, 15.4 at 3° from the normal to the bc plane and 23.9 at 3° from c, with a harmonic mean of 15.4."]}, "run_times": {"this_property": ["r²SCAN single point with band energies, 9 runs (9 atoms, 288 k-points): from 9 s (bands at 134 k-points) to 27 s (bands at 320 k-points) on 16 vCPUs (AMD EPYC), summing to 2.7 min.", "BoltzTraP2, band interpolation and Boltzmann transport, 4 runs (9 atoms): from 5 s (6 bands, 134 irreducible k-points) to 42 s (7 bands, 2,573 irreducible k-points) on 4 vCPUs (AMD EPYC), summing to 60 s.", "Together these used 47 vCPU-minutes."]}}